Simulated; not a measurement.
{"formula": "Ba2Ge2Se5", "space_group": "Pnma", "property": "relaxed structure and formation energy", "method": {"name": "r²SCAN+rVV10", "program": "dft", "known_error": "On compounds with a large volume per atom in our tests, it missed measured formation enthalpies by 0.06 eV per atom and volumes by 1.7% on average. Its competing phases and elements may have used any of our builds. Put on one zero, their energies agreed within 0.13 meV per atom in nine of ten, but about one magnetic run in fifty ended in another state."}, "notes": ["A learned potential took the relaxation's first steps, and DFT finished it. No distortion of lower symmetry was looked for, except any that an order of spins or orbitals brings, so the crystal may be unstable against one.", "The hull is built from a list of measured and predicted phases of these elements, in the same method. Most of those were relaxed by a learned potential and then loosely by DFT, which in a few left the potential's cell as it was.", "A label such as Ge1 counts that element's sites, in the structure's order.", "The formation energy is relative to bcc Ba, diamond Ge and trigonal Se.", "Our list of phases has no other structure of this formula, so none was compared.", "The gap in r²SCAN+rVV10 is typically 20 to 30% too narrow, by our tests."], "values": {"formation_energy_eV_per_atom": -1.312, "energy_above_hull_meV_per_atom": 0, "cohesive_energy_eV_per_atom": 4.21, "band_gap_eV": 1.57, "gap_is_direct": false, "least_direct_gap_eV": 1.64, "density_g_per_cm3": 5.11, "volume_Å3_per_atom": 29.4, "magnetic_order": "none", "dimensions_of_bonding": 3, "is_polar": false, "nearest_neighbours_Å": {"Ge–Se": 2.33, "Ba–Se": 3.35}, "neighbours": {"Ba": "8 Se at 3.35 to 3.53 Å", "Ge1": "4 Se (1 at 2.33 and 3 at 2.36 Å) [GeSe₄ tetrahedron]", "Ge2": "5 Se (1 at 2.45, 2 at 2.66 and 2 at 3.23 Å) [GeSe₃ trigonal pyramid; 1 more Se at 3.49 Å]", "Se1, Se2 and Se3": "1 Ge at 2.33 to 2.45 Å and 4 Ba at 3.35 to 3.43 Å", "Se4": "3 Ge (1 at 2.36, 1 at 2.66 and 1 at 3.23 Å, the nearest two 81° apart) and 2 Ba at 3.38 and 3.53 Å"}, "shortest_distances_of_other_pairs_Å": {"Ge–Ge": 3.27, "Ba–Ge": 3.76}, "lowest_mixture_of_other_formulas": [{"formula": "BaGeSe3", "space_group": "P2_1/c", "share_of_atoms": 0.556, "formation_energy_eV_per_atom": -1.222, "structure_is_by_analogy": true}, {"formula": "Ba2GeSe4", "space_group": "P2_1/m", "share_of_atoms": 0.389, "formation_energy_eV_per_atom": -1.604, "structure_is_from": "the Materials Project"}, {"formula": "Ge", "share_of_atoms": 0.056}], "energy_above_that_mixture_meV_per_atom": -10}, "measured": ["Measured on Ba2Ge2Se5 (orthorhombic): density 5.113 g/cm³ (calculated from X-ray cell)."], "structure": {"cell": {"a": 12.621, "b": 9.147, "c": 9.167}, "sites": [["Ba", "8d", 0.1771, 0.0052, 0.1221], ["Ge", "4c", 0.4021, 0.25, 0.319], ["Ge", "4c", 0.464, 0.25, 0.9729], ["Se", "4c", 0.0058, 0.25, 0.9709], ["Se", "4c", 0.2216, 0.25, 0.387], ["Se", "4c", 0.2822, 0.25, 0.8807], ["Se", "8d", 0.059, 0.543, 0.6742]], "relaxed_in": "r²SCAN+rVV10", "before_relaxation": {"source": "a calculated one from the Materials Project", "space_group": "Pnma", "cell": {"a": 12.79, "b": 9.248, "c": 9.317}, "sites": [["Ba", "8d", 0.1776, 0.0043, 0.123], ["Ge", "4c", 0.4033, 0.25, 0.3175], ["Ge", "4c", 0.4634, 0.25, 0.9751], ["Se", "4c", 0.0055, 0.25, 0.9755], ["Se", "4c", 0.2252, 0.25, 0.3847], ["Se", "4c", 0.2839, 0.25, 0.8828], ["Se", "8d", 0.0587, 0.5458, 0.6735]]}}, "notes_on_the_results": {"notes": ["Through its 8 Se, Ba shares faces with 2 Ba, edges with 3 Ba and 5 Ge, and corners with 8 Ba and 2 Ge. Through its 4 Se, Ge1 shares edges with 6 Ba and 1 Ge, and corners with 2 Ge (Ge–Se–Ge 167°). Through its 5 Se, Ge2 shares edges with 4 Ba and 3 Ge, and corners with 4 Ba and 2 Ge (Ge–Se–Ge 167°).", "The relaxed crystal is itself among the listed phases, one from the Materials Project, and the Materials Project or the COD lists a sample in its space group.", "No moments survive from a start with parallel spins.", "The band gap is indirect, from the zone-boundary point k = (0, 0.5, 0.5) to a point near k = (0.5, 0.39, 0). The least direct gap lies at a point near k = (0.45, 0.42, 0). Here k is in the reciprocal axes of the conventional cell."]}, "run_times": {"relaxation_and_ground_state": ["The learned potential PET-MAD, first guess at the structure, which DFT may not use (36 atoms): 12 s on 4 vCPUs (AMD EPYC).", "r²SCAN+rVV10 single point, 2 runs (36 atoms): 23 s (36 k-points) and 38 s (8 k-points, spin-polarised) on 16 vCPUs (AMD EPYC).", "r²SCAN+rVV10 relaxation (36 atoms, 8 k-points, 7 steps): 32 s on 16 vCPUs (AMD EPYC).", "r²SCAN+rVV10 single point with band energies, 3 runs (36 atoms, 8 k-points): from 47 s (bands at 32 k-points) to 56 s (bands at 43 k-points) on 16 vCPUs (AMD EPYC), summing to 2.6 min.", "Together these used 67 vCPU-minutes."]}}